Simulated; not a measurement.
{"formula": "NpHTeI", "space_group": "R3m", "property": "Bader charges", "method": {"name": "r²SCAN+rVV10, with Bader's analysis of the density", "program": "our DFT code", "known_error": "In our tests on over 100 crystals, our DFT code's and VASP's mean charges of an element differed by 0.01 e in the median, and by about 0.3 e at most, in perchlorates, where our DFT code's match a calculation with all the electrons."}, "notes": ["A Bader charge is not an oxidation state: in a salt it's usually smaller, and in an alloy it also counts how the atoms share the space.", "Our own script averages the atoms' charges, and gives any maximum of the density on a bond between two like atoms of a non-metal or metalloid to those atoms.", "Electrons between the atoms, as in an electride, count as an atom's unless the density has a maximum there.", "The values leave out spin–orbit coupling.", "The remaining notes are on the crystal's structure and ground state.", "A partly filled 5f shell has several states in r²SCAN, and a calculation can end in one that is up to 0.1 eV per atom above the lowest, with another gap and another ranking of the magnetic orders. In our tests, r²SCAN's volumes for metals with moments on uranium, plutonium or americium ran from 6% too small to 15% too large.", "The ground state's moments on neptunium are the spins alone, without the orbital moments that spin–orbit coupling brings. The real moments on neptunium, and their order, may be quite different, and in many such metals they vanish.", "DFT can miss strong correlation in the 5f bands of neptunium, so the real states at the Fermi level may be quite different.", "r²SCAN+rVV10 can give a metal moments that are too large, or that the real one lacks, and can choose the wrong order."], "caution": "The crystal's structure or ground state is in some doubt; see the notes after the results.", "structure": {"cell": {"a": 3.973, "c": 23.093}, "sites": [["Np", "3a", 0, 0, 0], ["H", "3a", 0, 0, 0.33], ["Te", "3a", 0, 0, 0.7565], ["I", "3a", 0, 0, 0.5713]], "relaxed_in": "r²SCAN+rVV10", "starting_structure": "a calculated one from the Alexandria database"}, "values": {"mean_charges_e": {"Np": 1.72, "H": -0.57, "Te": -0.63, "I": -0.52}, "mean_basin_volumes_Å3": {"Np": 20.0, "H": 7.0, "Te": 39.2, "I": 39.0}}, "ground_state": {"method": "r²SCAN+rVV10", "program": "our DFT code", "energy_above_hull_meV_per_atom": 134, "magnetic_order": "ferromagnetic", "kind_of_order_is_decided_in_this_method": false}, "notes_on_the_results": {"notes": ["The remaining notes are on the crystal's structure and ground state.", "The magnetic order is undecided, since an order that lay near or below parallel spins in rougher runs has no final run on this structure."]}, "run_times": {"this_property": ["Our DFT code, r²SCAN+rVV10 single point with Bader charges, with its SCF unconverged (16 atoms, 252 k-points, spin-polarised): 19 min on 16 vCPUs (Intel Xeon).", "Our DFT code, r²SCAN+rVV10 single point with Bader charges (16 atoms, 252 k-points, spin-polarised): 17 min on 32 vCPUs (Intel Xeon).", "Together these used 14 vCPU-hours."]}}